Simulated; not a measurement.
{"molecule": "CoF(OH)", "what": "The cross section and rate for the ionisation of fluoro(hydroxo)cobalt by electrons, with its polarisability, in the gas", "formula": "HCoFO", "ligands": {"OH": "hydroxo"}, "about": "Each species is calculated as one molecule in vacuum, in its lowest form found. Molecules are chosen to fill series, and some have never been made.", "series": ["The ions of MF(OH), in the gas", "The ions of Co(OH)X, in the gas", "The ions of CoFX, in the gas", "The ions of CoFₙ(OH), in the gas", "The ions of CoF₂₋ₙ(OH)ₙ, in the gas"], "method": {"structure": "The lowest form found of the neutral, a quartet, from starts that the learned potential OrbMol-v2 proposed. It was relaxed in ωB97X-D3(BJ), in PySCF.", "cross_section": "The binary-encounter-Bethe (BEB) model of Kim and Rudd (Phys. Rev. A 50, 3954), a formula with no fitted constant, on the binding and kinetic energies of Hartree–Fock orbitals from PySCF 2.15.1. Those are in def2-TZVP. The level with the largest share (51%) of the orbital that ωB97X-D3(BJ)'s ion lacks is moved to ωB97M-V's vertical ionisation energy, as is any that lies above that, and the others keep Hartree–Fock's energies, which are often too deep. The rates depend strongly on those levels, so they're rougher than the peak. It's the total over all the ions that a collision gives, but leaves out excitation followed by autoionisation. Orbitals of like energies are listed together. Atoms beyond Ne have that basis uncontracted, and SBKJC core potentials, after Huo and Kim (Chem. Phys. Lett. 319, 576). Ionisation from those cores is left out.", "on_G₀W₀'s_levels": "The same sum, on ωB97X-D3(BJ)'s orbitals in that basis, with their binding energies from PySCF's G₀W₀ (density-fitted, by analytic continuation), and with no level moved. Each estimates a band of the photoelectron spectrum, without spin–orbit coupling, though beyond about 20 eV a real band often breaks up into satellites. Levels that DFT puts deeper than 40 eV only keep DFT's energies, and are marked so. A level's make-up is Löwdin's, in the free atoms' orbitals. Each spin has levels of its own, which only roughly stand for the ion's multiplets.", "dipole_and_polarisability": "ωB97M-V without its VV10 term, in PySCF, with all electrons in x2c-TZVPPall and diffuse functions. The polarisability is the electronic part alone, from the dipole in small static fields."}, "checks_against_measurements": ["On 1 measured peak cross section of a transition metal's compound, BEB on Hartree–Fock's levels is off by 0.30 Å² (2.0%), but that is too few to judge. BEB on G₀W₀'s levels is off by 9.7%.", "The rates, and the cross sections away from the peak, aren't checked.", "On 23 measured first photoelectron bands of transition metals' compounds (mostly closed shells), G₀W₀ is off by a mean of 0.25 eV (2.6%) and at most 0.7 eV, which passes the limit of 5% that was set beforehand. Their deeper levels aren't checked.", "On 16 measured polarisabilities (of hydrides, halides, three metallocenes and OsO4), ωB97M-V is off by a mean of 0.31 Å³ (3.6%), which passes the limit of 6% that was set beforehand, as do its trends. It had no case like this one, so this counts as unchecked."], "doubts": ["Some of these results are doubtful; see the notes after them."], "vertical_ionisation_energy_eV": {"ωB97M-V": 10.55, "PBE0-D3(BJ)": 10.23, "r²SCAN-D4": 9.9, "B2GP-PLYP-D3(BJ)": 10.8, "CCSD(T)": 10.5}, "Hartree–Fock_orbitals_[binding_eV,kinetic_eV,electrons]": [[12.8, 70.3, 3], [13.3, 82.1, 1], [14.6, 131.3, 1, "moved to the ionisation energy"], [14.9, 124.2, 1], [15.0, 108.9, 1], [15.3, 93.9, 2], [16.2, 94.5, 1], [16.6, 76.3, 1], [16.6, 113.2, 1], [16.6, 148.3, 1], [18.2, 77.5, 1], [18.8, 212.4, 2], [20.6, 209.7, 2], [20.9, 165.8, 1], [34.7, 73.8, 2], [40.3, 105.4, 2], [77.7, 113.6, 2], [78.6, 114.2, 1], [87.8, 116.2, 3], [121.9, 60.0, 1], [130.2, 60.9, 1], [558.3, 794.4, 2], [713.1, 1013.4, 2]], "BEB_cross_section_Å²": {"12 eV": 0.0301, "15 eV": 0.279, "20 eV": 1.17, "30 eV": 2.81, "50 eV": 4.55, "70 eV": 5.29, "100 eV": 5.66, "200 eV": 5.3, "500 eV": 3.63, "1000 eV": 2.36}, "its_peak": {"eV": 116, "Å²": 5.69}, "BEB_rate_coefficient_for_Maxwellian_electrons_m³_per_s": {"kT = 2 eV": {"value": 4.3e-17, "with_the_methods'_highest_and_lowest_ionisation_energies": [4.1e-17, 5e-17]}, "kT = 3 eV": {"value": 4.8e-16, "with_the_methods'_highest_and_lowest_ionisation_energies": [4.7e-16, 5.2e-16]}, "kT = 5 eV": {"value": 4.2e-15, "with_the_methods'_highest_and_lowest_ionisation_energies": [4.1e-15, 4.3e-15]}, "kT = 10 eV": {"value": 2.7e-14, "with_the_methods'_highest_and_lowest_ionisation_energies": [2.7e-14, 2.8e-14]}}, "on_G₀W₀'s_levels": {"G₀W₀_levels_[binding_eV,kinetic_eV,electrons,make-up]": [[10.8, 181.2, 1, "71% Co 3d"], [11.1, 135.5, 1, "49% Co 3d, 49% O 2p"], [11.4, 103.1, 1, "76% O 2p"], [11.8, 97.9, 1, "66% O 2p"], [12.1, 123.2, 1, "40% Co 3d, 39% O 2p"], [12.4, 78.2, 1, "69% O 2p"], [12.5, 150.2, 1, "45% Co 3d, 38% F 2p"], [13.4, 100.4, 2, "66% F 2p"], [13.6, 211.4, 1, "95% Co 3d"], [13.9, 97.7, 2, "76% F 2p, 20% Co 3d"], [13.9, 188.3, 1, "79% Co 3d, 20% F 2p"], [14.8, 85.1, 1, "74% F 2p"], [15.0, 127.6, 1, "37% Co 3d, 34% F 2p"], [15.6, 176.9, 1, "77% Co 3d"], [15.9, 160.3, 1, "64% Co 3d, 21% F 2p"], [17.0, 64.9, 1, "64% O 2p"], [17.6, 102.9, 1, "45% O 2p, 33% Co 3d"], [30.5, 74.8, 2, "77% O 2s"], [35.1, 106.8, 2, "94% F 2s"], [68.8, 113.7, 3, "100% Co 3p", "DFT's"], [72.4, 115.0, 2, "100% Co 3p", "DFT's"], [74.0, 115.8, 1, "99% Co 3p", "DFT's"], [107.0, 59.9, 1, "99% Co 3s", "DFT's"], [110.9, 60.5, 1, "99% Co 3s", "DFT's"], [522.5, 793.9, 2, "100% O 1s", "DFT's"], [672.0, 1012.9, 2, "100% F 1s", "DFT's"]], "BEB_cross_section_Å²": {"12 eV": 0.0509, "15 eV": 0.525, "20 eV": 1.74, "30 eV": 3.59, "50 eV": 5.54, "70 eV": 6.34, "100 eV": 6.75, "200 eV": 6.29, "500 eV": 4.31, "1000 eV": 2.8}, "its_peak": {"eV": 114, "Å²": 6.78}, "BEB_rate_coefficient_for_Maxwellian_electrons_m³_per_s": {"kT = 2 eV": 7.3e-17, "kT = 3 eV": 7.6e-16, "kT = 5 eV": 6e-15, "kT = 10 eV": 3.6e-14}, "agreement": "Its first level, at 10.84 eV, is 3% above ωB97M-V's vertical ionisation energy. Its peak is 19% above that on Hartree–Fock's levels, and its rate at kT = 3 eV is 58% above theirs."}, "in_ωB97M-V": {"dipole_moment_D": 2.23, "mean_polarisability_Å³": 4.56}, "atoms_in_ωB97X-D3(BJ)_Å": "Co 0.000 0.000 0.000; F 1.410 -0.664 -0.808; O -1.346 0.828 0.772; H -2.096 0.413 1.200", "notes_on_the_results": {"doubts": ["In B2GP-PLYP-D3(BJ), CoF(OH) slid away from the electronic state that it started in.", "The lowest state of CoF(OH)⁺ at the neutral's structure differs from the neutral's by more than one electron's orbital, so a spectrum's first strong band may be another's."]}, "run_times": ["ωB97X-D3(BJ) relaxations of a neutral species, with its vibrations, and its single points in four functionals and with spin–orbit coupling, and its ions at that structure, its Hartree–Fock orbitals and its dipole in small fields, in PySCF (4 atoms): 643 s on 4 vCPUs (AMD EPYC).", "ωB97X-D3(BJ) single points of a neutral and its cation, with the neutral's Hartree–Fock orbitals and G0W0 levels, in PySCF (4 atoms): 36 s on 4 vCPUs (AMD EPYC)."]}